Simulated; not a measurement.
{"formula": "RbC8", "space_group": "Fddd", "property": "sound speeds, the Debye temperature, and rough estimates of the thermal conductivity", "method": {"name": "Christoffel's equation for sound, starting from the crystal as relaxed in revPBE+D3", "program": "dft", "run_in": "revPBE+D3", "by_quantity": ["Debye temperature, longitudinal speed of sound, transverse speed of sound: revPBE+D3, from the elastic constants"], "in_general": "The elastic constants, from strained cells in the ground state's own method, give the speeds and the Debye temperature. Cahill's model gives the conductivity of a glass, and Slack's formula a rough one for the crystal, with no scattering calculated and the anharmonicity guessed from Poisson's ratio. In our test on 51 measured crystals, with r²SCAN's elastic constants, Slack's was typically off by a factor of 2.6, either way. The ground state's own program gives the stresses. Our own scripts fit the elastic constants to them, and apply the published formulas."}, "values": {"longitudinal_sound_speed_of_a_polycrystal_in_km/s": 8.84, "shear_sound_speed_of_a_polycrystal_in_km/s": 5.29, "Debye_mean_of_the_sound_speeds_in_km/s": 2.78, "highest_sound_speed_in_any_direction_in_km/s": 15.45, "lowest_sound_speed_in_any_direction_in_km/s": 1.24, "acoustic_impedance_of_a_polycrystal_in_MRayl": 22.2, "Debye_temperature_from_the_elastic_constants_in_K": 349, "least_lattice_thermal_conductivity_at_300_K_by_Cahill's_model_in_W/(m_K)": 1.4, "lattice_thermal_conductivity_at_300_K_by_Slack's_formula_in_W/(m_K)": null}, "structure": {"origin_choice": 2, "cell": {"a": 4.972, "b": 8.612, "c": 22.407}, "sites": [["Rb", "8a", 0.125, 0.125, 0.125], ["C", "32h", 0.1249, 0.2917, 0], ["C", "32h", 0.125, 0.2917, 0.5011]], "relaxed_in": "revPBE+D3", "starting_structure": "a calculated one from the Alexandria database"}, "notes_on_the_results": {"notes": ["Sound, from the elastic constants by the DFT code's revPBE+D3: in a polycrystal 8.84 km/s lengthwise and 5.29 in shear, from a bulk modulus of 103 GPa, a shear modulus of 70.3 GPa and a density of 2.51 g/cm³. Its acoustic impedance is 22.2 MRayl.", "The three waves' speeds in km/s are 15.45, 10.13 and 1.24 along a; 15.45, 10.13 and 1.37 along b; 4.54, 1.37 and 1.24 along c. Over all directions they range from 1.24 to 15.45.", "Debye temperature: 349 K, from a mean speed of 2.78 km/s, which is over the single crystal's directions and weights the slowest waves most.", "Cahill's model gives 1.40 W/(m K) at 300 K for the conductivity that its lattice would have as a glass, which is roughly the least that it could have.", "In revPBE+D3 it is a metal, whose electrons carry and scatter heat, so Slack's estimate is left out."]}, "run_times": {"this_calculation": ["revPBE+D3 relaxation in a fixed cell for the elastic constants, 6 runs (18 atoms, 14×14×14 k-mesh): from 1.7 min to 3.2 min (both of those: 5 steps) on 16 vCPUs, summing to 13 min."]}}